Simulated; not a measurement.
{"formula": "HfTiS4", "space_group": "C2/m", "property": "infrared spectrum", "method": {"name": "r²SCAN+rVV10, from the harmonic vibrations at Γ and the Born charges, with the response to a field in r²SCAN", "program": "dft", "known_error": "In our tests of r²SCAN on 200 measured infrared and Raman lines of 41 crystals, half of the frequencies were within 1.6% and nine in ten within 7%, soft ones worst, but no intensity was compared with a measurement."}, "notes": ["By symmetry, the optical modes are 4Ag + 2Bg, seen in Raman spectra alone; and 3Au + 6Bu, seen in infrared spectra alone.", "Only a few kinds of bond are examined in naming a mode's motion, so it may also stretch others.", "The lines are at their harmonic, transverse frequencies. Stability away from Γ wasn't calculated. Intensities are areas, averaged over directions and for a mole of the formula as it's written. A relative one has the largest as 100, and is null where symmetry forbids the line. Brackets give the direction of the field that is absorbed. Only the main shares of the kinetic energy are given.", "The values leave out spin–orbit coupling."], "caution": "Some of these results are doubtful; see the notes after them.", "values": {"infrared_active_lines": 9, "strongest_line_cm-1": 129, "its_intensity_km_per_mol": 1884, "total_intensity_km_per_mol": 6361, "highest_polar_longitudinal_frequency_cm-1": 363, "lines": [{"frequency_cm-1": 39, "symmetry": "Au (∥ b)", "relative_intensity": 99, "raman_active": false, "kinetic_energy": "Ti 82%", "motion": "stretches Ti–S"}, {"frequency_cm-1": 73, "symmetry": "Bu (⊥ b)", "relative_intensity": 5, "raman_active": false, "kinetic_energy": "Ti 45%, Hf 35%, S 20%"}, {"frequency_cm-1": 122, "symmetry": "Au (∥ b)", "relative_intensity": 55, "raman_active": false, "kinetic_energy": "S 58%, Hf 40%"}, {"frequency_cm-1": 129, "symmetry": "Bu (⊥ b)", "relative_intensity": 100, "raman_active": false, "kinetic_energy": "S 63%, Hf 35%"}, {"frequency_cm-1": 200, "symmetry": "Bu (⊥ b)", "relative_intensity": 40, "raman_active": false, "kinetic_energy": "S 53%, Ti 44%"}, {"frequency_cm-1": 215, "symmetry": "Au (∥ b)", "relative_intensity": 18, "raman_active": false, "kinetic_energy": "S 93%", "motion": "stretches Hf–S"}, {"frequency_cm-1": 230, "symmetry": "Bg", "relative_intensity": null, "raman_active": true, "kinetic_energy": "S 100%", "motion": "stretches Ti–S"}, {"frequency_cm-1": 249, "symmetry": "Ag", "relative_intensity": null, "raman_active": true, "kinetic_energy": "S 100%", "motion": "stretches Ti–S"}, {"frequency_cm-1": 271, "symmetry": "Bg", "relative_intensity": null, "raman_active": true, "kinetic_energy": "S 100%", "motion": "stretches Hf–S"}, {"frequency_cm-1": 282, "symmetry": "Bu (⊥ b)", "relative_intensity": 6, "raman_active": false, "kinetic_energy": "S 77%, Ti 19%"}, {"frequency_cm-1": 292, "symmetry": "Ag", "relative_intensity": null, "raman_active": true, "kinetic_energy": "S 100%", "motion": "stretches Hf–S"}, {"frequency_cm-1": 324, "symmetry": "Ag", "relative_intensity": null, "raman_active": true, "kinetic_energy": "S 100%", "motion": "stretches Ti–S"}, {"frequency_cm-1": 328, "symmetry": "Bu (⊥ b)", "relative_intensity": 4, "raman_active": false, "kinetic_energy": "S 62%, Ti 25%", "motion": "stretches Ti–S and Hf–S"}, {"frequency_cm-1": 343, "symmetry": "Bu (⊥ b)", "relative_intensity": 11, "raman_active": false, "kinetic_energy": "S 53%, Ti 38%", "motion": "stretches Ti–S"}, {"frequency_cm-1": 353, "symmetry": "Ag", "relative_intensity": null, "raman_active": true, "kinetic_energy": "S 100%", "motion": "stretches Hf–S"}]}, "structure": {"cell": {"a": 13.117, "b": 3.528, "c": 6.107, "beta": 117.63}, "sites": [["Hf", "2a", 0, 0, 0], ["Ti", "2d", 0, 0.5, 0.5], ["S", "4i", 0.1209, 0, 0.7768], ["S", "4i", 0.3764, 0, 0.6996]], "relaxed_in": "r²SCAN+rVV10", "starting_structure": "a calculated one from the Alexandria database"}, "ground_state": {"method": "r²SCAN+rVV10", "program": "dft", "energy_above_hull_meV_per_atom": 18, "magnetic_order": "none"}, "notes_on_the_results": {"notes": ["The second strongest line, at 39 cm⁻¹, is 99% as strong as the strongest, so a small error could make them change places.", "The Born charges, as means over directions and each element's atoms, are 5.13 for Hf, 5.81 for Ti and −2.73 for S. A line's dipole needn't follow from the mean Born charges, since their principal values run from 1.63 to 7.56 for Hf, from 2.16 to 8.31 for Ti and from −4.13 to −0.96 for S.", "The remaining notes are on the crystal's structure and ground state.", "At its size, the gap in r²SCAN+rVV10 is typically 20 to 40% too narrow, by our tests, and can be under half the real one."]}, "run_times": {"this_property": ["r²SCAN+rVV10 finite-difference Γ-point phonons with their ground state, 2 runs (6 atoms): 47 s (288 k-points) and 2.4 min (1,296 k-points) on 16 vCPUs (AMD EPYC).", "r²SCAN DFPT permittivity and Born charges with their ground state (6 atoms, 288 k-points, 1,296-point k-mesh for the density and further k-points of its own for the field's response): 64 s on 16 vCPUs (AMD EPYC).", "Together these used 69 vCPU-minutes."]}}